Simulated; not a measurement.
{"formula": "Rb3Na2RhF9", "space_group": "P-3m1", "property": "effective masses", "method": {"name": "r²SCAN without spin–orbit coupling or phonons, as the bare bands' conductivity masses, averaged over each edge's carriers at 300 K", "program": "The DFT code and BoltzTraP2 26.3.1"}, "notes": ["A carrier's mass is the harmonic mean over directions.", "The distance to the next band is the least at one k-point, among the states within 0.1 eV of the edge.", "The masses are averaged over magnetic domains.", "The moments are held in their order, which a real crystal may have lost at 300 K. Another order, even of nearly the same energy, can halve or double a heavy mass.", "Values are capped at 50 mₑ. A heavier mass is only rough, and the interpolation's noise can make it far too light.", "The remaining notes are on the crystal's structure and ground state.", "r²SCAN can choose the wrong magnetic order, or give one to a crystal that really has none."], "caution": "Some of these results are doubtful; see the notes after them.", "structure": {"cell": {"a": 6.105, "c": 7.499}, "sites": [["Rb", "1a", 0, 0, 0], ["Rb", "2d", "1/3", "2/3", 0.28], ["Na", "2d", "1/3", "2/3", 0.8344], ["Rh", "1b", 0, 0, 0.5], ["F", "3e", 0.5, 0, 0], ["F", "6i", 0.1495, 0.8505, 0.6457]], "relaxed_in": "r²SCAN", "starting_structure": "a calculated one from the Alexandria database"}, "values": {"electron_mass_mₑ": "over 50", "electron_masses_by_direction_mₑ": {"in the ab plane": "over 50", "along c": "over 50"}, "electron_density_of_states_mass_mₑ": 23, "effective_density_of_conduction_states_at_300_K_per_cm3": 2.7e+21, "distance_to_the_next_conduction_band_of_its_spin_eV": 2.26, "hole_mass_mₑ": 8.8, "hole_masses_by_direction_mₑ": {"in the ab plane": 5.9, "along c": "over 50"}, "hole_density_of_states_mass_mₑ": 16, "effective_density_of_valence_states_at_300_K_per_cm3": 1.6e+21, "distance_to_the_next_valence_band_of_its_spin_eV": 0.0}, "ground_state": {"method": "r²SCAN", "program": "dft", "energy_above_hull_meV_per_atom": 27, "magnetic_order": "antiferromagnetic", "kind_of_order_is_decided_in_this_method": false}, "notes_on_the_results": {"notes": ["Electrons: 470 mₑ in the ab plane and 320 along c, with a harmonic mean of 410. Their density-of-states mass, with all bands and valleys, is 22.7 mₑ. At the edge's own wavevector, the next band of its spin lies 2.28 eV higher. Among the states within 0.1 eV of the edge, that vertical distance falls to about 2.26 eV.", "Holes: 5.91 mₑ in the ab plane and 1700 along c, with a harmonic mean of 8.84. Their density-of-states mass, with all bands and valleys, is 16.2 mₑ. At the edge's own wavevector, the next band of its spin lies 0.01 eV lower. Among the states within 0.1 eV of the edge, that vertical distance falls to zero.", "The gap of these bands, 0.23 eV, is well under HSE06's, 1.66, so their edges may be other states than the real ones, or have other shapes.", "The magnetic cell is twice as large as the crystal's primitive cell. That folds the bands, so the next band can be the same one, brought from another wavevector.", "A check of the slopes at some points suggests that the interpolation makes the holes about 12% too heavy.", "The remaining notes are on the crystal's structure and ground state.", "The magnetic order is undecided, since the lowest states are too close to rank with confidence.", "A distortion to a lower symmetry strains the crystal by up to 0.5% and shifts atoms by up to 0.05 Å, which is averaged out in the structure that is given.", "Without a U, the gap in r²SCAN of a compound with moments on an open d shell can be several times too narrow.", "The ground state leaves out spin–orbit coupling, which is strong on Rh, and can change or remove the moments, and with them the order and any gap."], "on_the_method": {"known_error": "We have no test on magnets or on bands as narrow as its electrons' and holes', whose masses depend strongly on the functional, and whose real carriers often hop as small polarons."}}, "run_times": {"this_property": ["r²SCAN single point with band energies, 5 runs (30 atoms, 90 k-points, spin-polarised): from 95 s (bands at 62 k-points) to 5.5 min (bands at 320 k-points) on 16 vCPUs (Intel Xeon), summing to 14 min.", "BoltzTraP2, band interpolation and Boltzmann transport (30 atoms, 20 bands, 601 irreducible k-points): 9 s on 4 vCPUs (Intel Xeon).", "Together these used 3.8 vCPU-hours."]}}